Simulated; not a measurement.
{"formula": "NdB3O6", "space_group": "C2/c", "property": "point defect", "of": {"defect": "interstitial O"}, "method": {"name": "HSE06 supercell at one k-point, with the atoms held where r²SCAN left them after a search in PBEsol, and corrected for its size", "program": "VASP 6.6.1, with our DFT code for the band gap and the permittivities, and pydefect 0.10.1 for the correction"}, "notes": ["Charges from 0 to −2 were calculated, in a supercell of 80 atoms whose images lie 9.8 Å apart. There, at one mean-value k-point, away from Γ, VASP relaxed nine defect structures with PBEsol, and then, with r²SCAN, the best at each charge that the defect held. A relaxation stops, often at its first step in the second functional, once it is predicted to gain under 4 meV more in the first or 8 meV in the second, and that gain is counted. One that runs out of steps may have up to 50 meV left. The size correction (after Kumagai and Oba) uses a static permittivity of 7.7 to 8.6 by axis.", "Only its likeliest places were calculated, so a lower one may have been missed. Only the nearest neighbours are listed, so longer bonds may be left out.", "The remaining notes are on the crystal's structure and ground state.", "A real form can lie above another if it is made at high pressure or temperature. DFT can also misrank two forms, as r²SCAN puts rutile above anatase, and hcp Co above bcc.", "Nd is calculated as trivalent, with its 4f electrons held in the core, so their moment and levels are left out. Its PAW file is pslibrary's, regenerated with an added f projector that was set by agreement with VASP.", "The gap in r²SCAN is usually too narrow, but the 4f levels that are left out, above all Pr's and Tb's, can really lie inside a wide gap, and make the real one narrower still."], "caution": "Some of these results are doubtful; see the notes after them.", "values": {"host_band_gap_eV": 7.38, "stable_charges": [0, -2], "further_charges_may_be_stable": true, "transition_levels": [{"charges": "0/-2", "above_valence_band_eV": 2.1, "below_conduction_band_eV": 5.28}]}, "structure": {"cell": {"a": 9.8, "b": 8.102, "c": 6.37, "beta": 126.56}, "sites": [["Nd", "4e", 0, 0.1984, 0.25], ["B", "4e", 0, 0.7791, 0.25], ["B", "8f", 0.2254, 0.433, 0.0839], ["O", "8f", 0.1022, 0.3123, 0.9926], ["O", "8f", 0.1056, 0.1118, 0.712], ["O", "8f", 0.2006, 0.4121, 0.5009]], "relaxed_in": "r²SCAN", "starting_structure": "a measured one from the Crystallography Open Database"}, "ground_state": {"method": "r²SCAN", "program": "our DFT code", "energy_above_hull_meV_per_atom": 11, "magnetic_order_without_4f_moments": "none"}, "notes_on_the_results": {"notes": ["VASP then ran HSE06 on three of the defect's structures and on the perfect cell, with the atoms held. Those are the states that were stable in r²SCAN or might become so, and the hybrid hasn't tested any other charge. The valence-band top is the perfect cell's highest level, moved by r²SCAN's step from its k-point to the true top, and the gap of 7.4 eV is HSE06's by our DFT code. The 4f electrons of Nd are held in the core, so any band edge, level or trapping that they would bring is left out.", "As the Fermi level rises through the gap, the defect's charge goes from 0 to −2. (0/−2) lies 2.10 eV above the valence-band top and 5.28 eV below the conduction-band bottom. It takes more than one electron at once, but there the charge −1 lies 0.01 eV higher, so near that a negative U isn't shown. No positive state was found to be stable in the gap.", "Counting from the valence-band top, the study from r²SCAN's energies, in the same gap, has (0/−1) at 1.98 eV; (−1/−2) at 2.20 eV.", "At a charge of −2, it has 2 B at 1.45 to 1.49 Å, and one O atom has moved 0.8 Å away from it. At a charge of 0, it has 1 B at 1.51 Å and 1 O at 1.53 Å, and one O atom has moved 0.8 Å away from it.", "At a charge of 0, HSE06 leaves a force of 0.9 eV/Å, net of any in the perfect cell, on an atom, so that state might gain up to some tenths of an eV by relaxing.", "No run was made at a positive charge, since the search stops where PBEsol shows no level of the defect's own for more holes, so such a state isn't ruled out.", "HSE06 often makes so wide a gap too narrow, by a few tenths of an eV or, in the widest, by over 2 eV, so levels may lie further from one edge or both than is given, and one just inside the true gap may be missed.", "The remaining notes are on the crystal's structure and ground state.", "The crystal lies 11 meV per atom above another structure of this formula, one from the Materials Project in space group Pnma."], "on_the_method": {"known_error": "This sort of defect wasn't checked systematically, but donors' levels deeper than 0.1 eV were 0.3 eV from measured ones on average, and anion vacancies' 0.5 eV."}}, "run_times": {"this_property": ["Our DFT code, r²SCAN single point (20 atoms, 48 k-points): 6 s on 4 vCPUs (AMD EPYC).", "Our DFT code, HSE06 single point with band energies (20 atoms, 3×3×3 k-mesh, bands at 5 k-points): 58 s on 16 vCPUs (AMD EPYC).", "Our DFT code, r²SCAN single point with band energies (20 atoms, 100 k-points, bands at 4 k-points): 16 s on 4 vCPUs (AMD EPYC).", "Our DFT code, r²SCAN DFPT Γ-point phonons, permittivity and Born charges with their ground state (20 atoms, 48 k-points): 4.6 min on 16 vCPUs (AMD EPYC).", "pydefect, finite-size charge corrections, 8 runs: 2 to 3 s each on 4 vCPUs, summing to 17 s.", "Its runs, timed or not, include those on the perfect crystal, and the semilocal search for the defect's structures."]}}